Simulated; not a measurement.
{"formula": "Fr2SnPoS2", "space_group": "C2/m", "property": "Bader charges", "method": {"name": "r²SCAN+rVV10, with Bader's analysis of the density", "program": "our DFT code", "known_error": "In our tests on over 100 crystals, our DFT code's and VASP's mean charges of an element differed by 0.01 e in the median, and by about 0.3 e at most, in perchlorates, where our DFT code's match a calculation with all the electrons."}, "notes": ["Sites are numbered by element in the order of the structure's list, and are given only where an element's atoms differ by 0.05 e or more.", "A Bader charge is not an oxidation state: in a salt it's usually smaller, and in an alloy it also counts how the atoms share the space.", "Our own script averages the atoms' charges, and gives any maximum of the density on a bond between two like atoms of a non-metal or metalloid to those atoms.", "The values leave out spin–orbit coupling.", "The remaining notes are on the crystal's structure and ground state.", "Nearly all the compounds of Fr and Po from which the hull is built are copies of like elements' compounds, so a missing competing phase is likelier than usual.", "Without spin–orbit coupling, the gap in r²SCAN+rVV10 of a compound of Pb, Bi or Po can be far wider than the real one, as it is in PbTe and Bi₂Te₃.", "With spin–orbit coupling a gap in r²SCAN+rVV10 is usually too narrow, so it needn't be nearer the real one than the gap without."], "values": {"mean_charges_e": {"Fr": 0.8, "Sn": 1.24, "Po": -0.69, "S": -1.07}, "charges_of_unlike_sites_e": {"S1": -1.04, "S2": -1.11}, "mean_basin_volumes_Å3": {"Fr": 45.4, "Sn": 22.3, "Po": 56.2, "S": 38.3}}, "structure": {"cell": {"a": 14.476, "b": 7.683, "c": 10.693, "beta": 124.21}, "sites": [["Fr", "4i", 0.0715, 0, 0.3545], ["Fr", "4i", 0.26, 0, 0.1308], ["Sn", "4i", 0.3858, 0, 0.8136], ["Po", "4i", 0.41, 0, 0.573], ["S", "4g", 0, 0.2645, 0], ["S", "4i", 0.2064, 0, 0.7658]], "relaxed_in": "r²SCAN+rVV10", "starting_structure": "a guess, made by putting other elements into another crystal's structure, with its cell estimated from like compounds, by learned potentials and a fit to DFT's volumes"}, "ground_state": {"method": "r²SCAN+rVV10", "program": "our DFT code", "energy_above_hull_meV_per_atom": 11, "magnetic_order": "none"}, "run_times": {"this_property": ["Our DFT code, r²SCAN+rVV10 single point with Bader charges (12 atoms, 96 k-points): 19 s on 16 vCPUs (AMD EPYC)."]}}